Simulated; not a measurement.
{"formula": "Cu3Si", "space_group": "Pmmn", "property": "plasma frequency and Fermi velocity", "method": {"name": "r²SCAN", "program": "The DFT code and BoltzTraP2 26.3.1", "known_error": "In our tests on 28 metals, its plasma frequencies missed the measured ones by 13% in the median and were mostly too high, most of all in the magnets Fe and FeSn, at 1.7 and 2.6 times the measured."}, "notes": ["BoltzTraP2 interpolated the bands from 896 irreducible k-points. The sums over the Fermi surface are at 300 K, without spin–orbit coupling. The plasma frequency is Drude's, unscreened. All electrons are taken to have one mean free path λ, which isn't calculated. Correlations that make electrons heavier are left out."], "values": {"plasma_frequency_eV": 7.09, "rms_fermi_velocity_1e5_m_per_s": 9.44, "resistivity_times_mean_free_path_1e-16_ohm_m2": 9.52, "lowest_plasma_frequency_eV": 6.37, "highest_plasma_frequency_eV": 7.92, "resistivity_times_mean_free_path_along_best_axis_1e-16_ohm_m2": 8.17, "resistivity_times_mean_free_path_along_worst_axis_1e-16_ohm_m2": 11.1}, "structure": {"origin_choice": 2, "cell": {"a": 4.083, "b": 5.134, "c": 4.44}, "sites": [["Cu", "2a", 0.25, 0.25, 0.1528], ["Cu", "4e", 0.25, 0.0008, 0.666], ["Si", "2b", 0.25, 0.75, 0.1816]], "relaxed_in": "r²SCAN", "starting_structure": "a calculated one from the Alexandria database"}, "ground_state": {"method": "r²SCAN", "program": "dft", "energy_above_hull_meV_per_atom": 12, "magnetic_order": "none"}, "notes_on_the_results": {"notes": ["The plasma frequency is 7.92 eV along a, 6.89 along b and 6.37 along c, with a root mean square of 7.09. On their own k-mesh, these sums have 0.25 states per eV and atom at the Fermi level.", "The resistivity times λ is 8.17 × 10⁻¹⁶ Ω m² along a, 9.76 along b and 11.1 along c, with a harmonic mean of 9.52."]}, "run_times": {"this_property": ["r²SCAN single point with band energies (8 atoms, 490 k-points, bands at 144 k-points): 16 s on 4 vCPUs (AMD EPYC).", "r²SCAN single point with band energies, 4 runs (8 atoms, 490 k-points): from 5 s (bands at 360 k-points) to 9 s (bands at 896 k-points) on 16 vCPUs (AMD EPYC), summing to 28 s.", "BoltzTraP2, band interpolation and Boltzmann transport, 3 runs (8 atoms, 4 bands): from 9 s (144 irreducible k-points) to 12 s (896 irreducible k-points) on 4 vCPUs (AMD EPYC), summing to 30 s.", "Together these used 11 vCPU-minutes."]}}